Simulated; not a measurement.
{"formula": "Sr3Ga3Al2", "space_group": "Cmcm", "property": "orbital make-up of the electronic states", "method": {"name": "r²SCAN, with Löwdin's projections of the states", "program": "our DFT code", "known_error": "In our tests on 61 crystals, our DFT code and VASP agreed within 0.05 eV on a centre and 1 point on a share nine times in ten, but another choice of orbitals often changes a share by 10 to 60% of itself, and typically moves a centre by 0.1 eV, or by 0.3 for an early metal's d and 0.7 for a metal's p."}, "notes": ["Our DFT code projects the states on free atoms' orbitals, made orthogonal by Löwdin's method, and our own script averages over energy, so counts and shares are approximate.", "A shell's centre is the mean energy of the middle 80% of its filled states, over all its element's atoms, and its marks are the means around their 10% and 90% points. Its count includes its share of the bonds, so a formally empty shell has one too.", "Energies are from the Fermi level, and states are counted down to −17 eV. A shell may have gaps between its marks, so its centre is a mean and needn't be a level. Weight in a distant band can pull a mark far out, and the centre too.", "Densities of states are of both spins, and are converged to about 5%, except beside narrow peaks and in dips. Those at the Fermi level are averaged over about 0.1 eV, so beside a steep edge they take in its tail.", "The rest of the states lies in shells that aren't named, such as most elements' outer s, or in no orbital, as between the atoms. Most metals' empty p shells aren't projected on, so their neighbours' counts and shares take in part of that weight.", "The empty d shell of Sr is projected on for the shares, and not for the counts.", "The d shell of Sr is wide enough to take in part of the neighbours' states, so its weight at the Fermi level can be too high."], "structure": {"cell": {"a": 4.648, "b": 11.392, "c": 15.54}, "sites": [["Sr", "4c", 0, 0.1227, 0.25], ["Sr", "8f", 0, 0.4128, 0.1093], ["Ga", "4c", 0, 0.8213, 0.25], ["Ga", "8f", 0, 0.1166, 0.0331], ["Al", "8f", 0, 0.2896, 0.593]], "relaxed_in": "r²SCAN", "starting_structure": "a calculated one from the Alexandria database"}, "values": {"filled_shells": {"Ga 4s": {"electrons_per_atom": 1.3, "centre_eV": -6.05, "lower_mark_eV": -8.0, "upper_mark_eV": -2.4}, "Ga 4p": {"electrons_per_atom": 2.7, "centre_eV": -1.86, "lower_mark_eV": -5.2, "upper_mark_eV": -0.4}, "Al 3p": {"electrons_per_atom": 2.4, "centre_eV": -2.55, "lower_mark_eV": -6.7, "upper_mark_eV": -0.6}}, "states_at_the_fermi_level_per_eV_per_atom": 0.3, "mean_states_per_eV_per_atom_in_ranges_from_the_fermi_level": {"−1.5 to 0 eV": 0.57, "−0.3 to 0 eV": 0.37, "0 to 0.3 eV": 0.25, "0 to 1.5 eV": 0.46}, "shares_at_the_fermi_level_percent": {"Ga 4p": 43, "Sr 4d": 33, "Al 3p": 15, "Ga 4s": 3, "the rest": 6}, "states_at_the_fermi_level_per_eV_per_atom_of_its_element": {"Sr 4d": 0.27, "Ga 4s": 0.025, "Ga 4p": 0.34, "Al 3p": 0.18}}, "ground_state": {"method": "r²SCAN", "program": "our DFT code", "energy_above_hull_meV_per_atom": 16, "magnetic_order": "none"}, "notes_on_the_results": {"notes": ["Within 1.5 eV of the Fermi level the density of states, per eV and atom and averaged over about 0.1 eV, is highest (0.85) at −0.70 eV. It stays above half of that from −1.88 to −0.28 eV, which reaches beyond those 1.5 eV. Within 1.5 eV of the Fermi level it is lowest (0.21) at +0.50 eV."]}, "run_times": {"this_property": ["Our DFT code, r²SCAN single point with density of states, 2 runs (16 atoms, 192 k-points, 1,125-point k-mesh for the density of states): 57 to 61 s each on 16 vCPUs (AMD EPYC).", "Of these, the runs added for the analysis of the shells (methods run: r²SCAN) used 16 vCPU-minutes.", "Of these, the runs added for the analysis of the Fermi level (methods run: r²SCAN) used 15 vCPU-minutes.", "A calculation may also rest on runs that weren't added for it."]}}